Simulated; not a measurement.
{"formula": "Sn3GeTe4", "space_group": "R3m", "property": "band gap under pressure", "method": {"name": "r²SCAN+rVV10, from cells of slightly less and more volume with the shape and atoms relaxed, at 0 K", "program": "dft", "known_error": "In our tests of r²SCAN on nine mostly stiff crystals without moments, the gap's dE/d ln V was on average 1.0 eV from the measured one and its dE/dP 7 meV per GPa, though a soft crystal's error per GPa can be many times that."}, "notes": ["The remaining notes are on the crystal's structure and ground state.", "The ground state's two gaps alone don't show whether spin–orbit coupling has inverted the bands.", "With spin–orbit coupling a gap in r²SCAN+rVV10 is usually too narrow, unless the bands are inverted, so it needn't be nearer the real one than the gap without."], "caution": "Some of these results are doubtful; see the notes after them.", "values": {"gap_slope_with_pressure_meV_per_GPa": null, "gap_slope_with_log_volume_eV": null, "least_direct_gap_slope_with_log_volume_eV": null, "hydrostatic_bulk_modulus_GPa": 36.1}, "structure": {"cell": {"a": 8.819, "c": 11.111}, "sites": [["Sn", "9b", 0.1669, 0.8331, 0], ["Ge", "3a", 0, 0, 0.6442], ["Te", "3a", 0, 0, 0.1822], ["Te", "9b", 0.1613, 0.8387, 0.518]], "relaxed_in": "r²SCAN+rVV10", "starting_structure": "an ordered model of a disordered alloy, made by putting other elements into a structure from the Materials Project or the Crystallography Open Database and relaxing it with the learned potential PET-OMat"}, "ground_state": {"method": "r²SCAN+rVV10", "program": "dft", "energy_above_hull_meV_per_atom": 19, "band_gap_eV": 0.24, "band_gap_with_spin_orbit_eV": 0.08, "magnetic_order": "none"}, "notes_on_the_results": {"notes": ["With 1% less and more volume (steps of 0.01 in ln V), and the shape and atoms relaxed, the pressure changes by +0.38 and −0.35 GPa, which is a bulk modulus of 36.1 GPa. Each 1% of volume changes a by 0.22% and c by 0.56%.", "The r²SCAN+rVV10 gap changes by −26 meV when squeezed and by +30 meV when stretched. Those make no single slope. The squeezed side alone gives a dE/d ln V of 2.56 eV and the stretched side 3.03, and neither counts as a result.", "The least direct gap changes by −26 meV when squeezed and by +30 meV when stretched. Those make no single slope. The squeezed side alone gives a dE/d ln V of 2.56 eV and the stretched side 3.03, and neither counts as a result.", "Spin–orbit coupling more than halves the gap in r²SCAN+rVV10, so these values, which leave it out, may be far off.", "The remaining notes are on the crystal's structure and ground state.", "In r²SCAN+rVV10, a gap as narrow as this crystal's is often half the real one, or less."]}, "run_times": {"this_property": ["r²SCAN+rVV10 relaxation in a fixed cell, 5 runs (8 atoms, 175 k-points): from 7 s (1 step) to 20 s (5 steps) on 16 vCPUs (AMD EPYC), summing to 61 s.", "r²SCAN+rVV10 single point with band energies, 3 runs (8 atoms, 108 k-points, bands at 70 k-points): 9 to 11 s each on 16 vCPUs (AMD EPYC), summing to 30 s.", "Together these used 24 vCPU-minutes."]}}